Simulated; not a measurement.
{"formula": "LaCu2F8", "space_group": "C2", "property": "magnetic ground state among collinear orders", "method": {"name": "r²SCAN", "program": "dft", "known_error": "On oxides and halides that come out as metals without a U in our tests, it told rightly whether a magnet has a net moment or is an antiferromagnet in 25 of 44, and gave moments to 32 of 38 that have no magnetic order. Its competing phases and elements may have used any of our builds. Put on one zero, their energies agreed within 0.13 meV per atom in nine of ten, but about one magnetic run in fifty ended in another state."}, "notes": ["The moments are spins alone, and a site's is that within a sphere whose radius is about 0.4 of its atom's shortest bond.", "A label such as F3 counts that element's sites, in the structure's order.", "Without a U, r²SCAN can turn an insulating oxide or halide with moments into a metal.", "r²SCAN can give a metal moments that are too large, or that the real one lacks, and can choose the wrong order."], "caution": "Some of these results are doubtful; see the notes after them.", "values": {"magnetic_order": "ferromagnetic", "kind_of_order_is_decided_in_this_method": false, "net_moment_μB_per_formula_unit": 3.0, "magnetisation_T": 0.25, "site_moments_μB": {"Cu": 1.02, "F3": 0.12, "F1": 0.11, "F2": 0.09, "F4": 0.14}, "spin_polarisation_at_fermi_level_percent": -100, "whole_band_gap_of_the_insulating_spin_eV": 5.51, "list_of_orders": [{"order": "spins opposed in none of the Cu–Cu pairs at 3.55 Å, none at 3.65 Å, none at 5.45 Å and all at 5.53 Å", "energy_meV_per_magnetic_atom": -1.5}, {"order": "parallel spins", "energy_meV_per_magnetic_atom": 0}, {"order": "spins opposed in all of the Cu–Cu pairs at 3.55 Å, none at 3.65 Å, all at 5.45 Å and none at 5.53 Å", "energy_meV_per_magnetic_atom": 6.4}, {"order": "spins opposed in all of the Cu–Cu pairs at 3.55 Å, none at 3.65 Å, all at 5.45 Å and all at 5.53 Å", "energy_meV_per_magnetic_atom": 7.8}]}, "structure": {"cell": {"a": 11.664, "b": 4.696, "c": 5.449, "beta": 107.34}, "sites": [["La", "2a", 0, 0, 0], ["Cu", "4c", 0.245, 0.0725, 0.7406], ["F", "4c", 0.093, 0.2082, 0.7108], ["F", "4c", 0.0981, 0.4367, 0.1945], ["F", "4c", 0.1861, 0.9106, 0.3925], ["F", "4c", 0.1888, 0.7661, 0.9247]], "relaxed_in": "r²SCAN", "starting_structure": "a calculated one from the Alexandria database"}, "ground_state": {"method": "r²SCAN", "program": "dft", "energy_above_hull_meV_per_atom": 55}, "notes_on_the_results": {"notes": ["By their coarse meshes of k-points, the list's energies can be several meV off.", "The polarisation is averaged over about 0.1 eV, and is negative since it favours the minority spin.", "The crystal's relaxation began in space group I222 with 11 atoms in the primitive cell, and didn't keep that symmetry.", "The magnetic order is undecided, since the lowest states are too close to rank with confidence. One of them has opposed spins and no net moment, and the values are for another.", "This is the lowest state found from 27 collinear starts. The list's distances and energies, per Cu, are from rougher runs with fewer k-points, on one structure close to the final one. The differences below zero are too small for those runs to tell, and the lowest had no final run. The list leaves out further states.", "The ground state's Fermi level lies about 0.5 eV above a gap of about 0.4 eV, with 1 electron between them for every 11 atoms. It is a half-metal, with its gap in the majority spin."]}}